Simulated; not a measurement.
{"formula": "CdFeNpO6", "space_group": "P4_2nm", "property": "relaxed structure and formation energy", "method": {"name": "r²SCAN+U (U = 2.5 eV on Fe)", "program": "dft", "known_error": "On oxides and halides with a U in our tests, it missed measured formation enthalpies by 0.03 eV per atom and volumes by 1% on average."}, "notes": ["A learned potential took the relaxation's first steps, and DFT finished it. No distortion of lower symmetry was looked for, except any that an order of spins or orbitals brings, so the crystal may be unstable against one.", "The values with spin–orbit coupling rest on a further run, with no atom moved and the spins started along c. All the others leave it out. With Pa to Cm we haven't tested the coupling's effect on the formation energy against measurement, and it can differ much between functionals and between programs.", "The hull is built from a list of measured and predicted phases of these elements, in the same method. Most of those were relaxed by a learned potential and then loosely by DFT, which in a few left the potential's cell as it was.", "The energies of the metals with a U, and of O₂, F₂ and Cl₂, each have a shift that is fitted to measured formation enthalpies.", "A label such as O1 counts that element's sites, in the structure's order.", "The formation energy is relative to hcp Cd, Fe's fitted energy, α-Np and O₂'s fitted energy.", "Our list of phases has no other structure of this formula, so none was compared.", "Neptunium has no stable isotope, so this crystal is radioactive.", "Its gap is called direct or indirect in the zone of the magnetic cell, which is twice as large as the crystal's primitive cell and folds its bands.", "In our tests on oxides, the gap in r²SCAN with a U missed measured ones by 0.5 eV on average, and was about as often too wide as too narrow.", "With spin–orbit coupling a gap in r²SCAN+U is usually too narrow, so it needn't be nearer the real one than the gap without.", "r²SCAN+U can choose the wrong magnetic order, or give one to a crystal that really has none."], "caution": "Some of these results are doubtful; see the notes after them.", "structure": {"cell": {"a": 4.876, "c": 9.646}, "sites": [["Cd", "2a", 0, 0, 0], ["Fe", "2a", 0, 0, 0.3321], ["Np", "2a", 0, 0, 0.6668], ["O", "4c", 0.1789, 0.1789, 0.4996], ["O", "4c", 0.2087, 0.2087, 0.8143], ["O", "4c", 0.2087, 0.2087, 0.182]], "relaxed_in": "r²SCAN+U (U = 2.5 eV on Fe)", "before_relaxation": {"source": "a calculated one from the Alexandria database", "space_group": "P4_2nm", "cell": {"a": 4.946, "c": 9.708}, "sites": [["Cd", "2a", 0, 0, 0], ["Fe", "2a", 0, 0, 0.3309], ["Np", "2a", 0, 0, 0.6665], ["O", "4c", 0.1778, 0.1778, 0.4997], ["O", "4c", 0.2082, 0.2082, 0.8128], ["O", "4c", 0.2093, 0.2093, 0.1827]]}}, "values": {"formation_energy_eV_per_atom": -2.099, "energy_above_hull_meV_per_atom": 91, "band_gap_eV": 0.89, "gap_is_direct": true, "least_direct_gap_eV": 0.89, "density_g_per_cm3": 7.26, "volume_Å3_per_atom": 12.74, "magnetic_order": "antiferromagnetic", "kind_of_order_is_decided_in_this_method": true, "net_moment_μB_per_formula_unit": 0.0, "formation_energy_with_spin_orbit_eV_per_atom": -2.144, "band_gap_with_spin_orbit_eV": 0.67, "dimensions_of_bonding": 3, "is_polar": true, "nearest_neighbours_Å": {"Np–O": 2.01, "Fe–O": 2.02, "Cd–O": 2.21}, "neighbours": {"Cd": "6 O (2 at 2.21, 2 at 2.27 and 2 at 2.30 Å) [CdO₆ octahedron, angles 78 to 102°]", "Fe": "6 O (2 at 2.02, 2 at 2.03 and 2 at 2.04 Å) [FeO₆ octahedron, angles 75 to 98°]", "Np": "6 O (2 at 2.01, 2 at 2.02 and 2 at 2.03 Å) [NpO₆ octahedron, angles 75 to 97°]", "O1": "1 Np at 2.03 Å, 1 Fe at 2.03 Å and 1 Cd at 2.21 Å", "O2": "1 Fe at 2.02 Å, 1 Np at 2.02 Å and 1 Cd at 2.30 Å", "O3": "1 Np at 2.01 Å, 1 Fe at 2.04 Å and 1 Cd at 2.27 Å"}, "shortest_distances_of_other_pairs_Å": {"Cd–Fe": 3.2, "Cd–Np": 3.21, "Fe–Np": 3.23}, "lowest_mixture_of_other_formulas": [{"formula": "CdNpO4", "space_group": "Cmmm", "share_of_atoms": 0.667, "formation_energy_eV_per_atom": -2.576, "structure_is_by_analogy": true}, {"formula": "Fe2O3", "space_group": "R-3c", "share_of_atoms": 0.278, "formation_energy_eV_per_atom": -1.703, "structure_is_from": "the Materials Project"}, {"formula": "O2", "share_of_atoms": 0.056}], "energy_above_that_mixture_meV_per_atom": 91}, "notes_on_the_results": {"notes": ["Through its 6 O, Cd shares edges with 1 Fe and 1 Np, and corners with 4 Fe and 4 Np. Through its 6 O, Fe shares edges with 1 Cd and 1 Np, and corners with 4 Cd and 4 Np. Through its 6 O, Np shares edges with 1 Cd and 1 Fe, and corners with 4 Cd and 4 Fe.", "Occupations of the d shells' natural orbitals, out of 1 for each spin, with U = 2.5 eV on Fe: Fe, majority 1.00 × 2, 0.99, 0.98 × 2 and minority 0.26, 0.24, 0.10, 0.09, 0.08.", "Its band edges weren't searched for again with spin–orbit coupling, so its gap with that may be too wide."]}, "run_times": {"relaxation_and_ground_state": ["The learned potential PET-OMat, first guess at the structure, which DFT may not use (18 atoms): 9 s on 4 vCPUs (Intel Xeon).", "r²SCAN+U single point, 8 runs: from 26 s (18 atoms, 75 k-points, light settings) to 79 s (18 atoms, 75 k-points, spin-polarised) on 4 vCPUs (Intel Xeon), summing to 7.1 min.", "r²SCAN+U single point, 9 runs (spin-polarised): from 17 s (18 atoms, 192 k-points) to 69 s (36 atoms, 100 k-points) on 16 vCPUs, summing to 5.5 min.", "r²SCAN+U relaxation, 2 runs (18 atoms, spin-polarised): 2.8 min (72 k-points, 9 steps) and 8.3 min (192 k-points, 10 steps) on 16 vCPUs (Intel Xeon).", "r²SCAN+U search for the lowest filling of the orbitals (18 atoms, 18 k-points, spin-polarised, light settings): 83 s on 4 vCPUs (Intel Xeon).", "r²SCAN+U single point with band energies, 3 runs (36 atoms, spin-polarised): from 37 s (32 k-points, bands at 13 k-points) to 2.8 min (100 k-points, bands at 51 k-points) on 16 vCPUs, summing to 5.8 min.", "r²SCAN+U+SOC single point with band energies (36 atoms, 32 k-points, bands at 13 k-points): 4.2 min on 16 vCPUs (AMD EPYC).", "Together these used 7.7 vCPU-hours."]}}